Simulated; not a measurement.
{"material": "amorphous SiO₂/largely crystalline HfO₂ with an oxide layer of 75% Ge and 25% Ti", "family": "dipole layers between amorphous silica and largely crystalline hafnia", "design": {"dopant": "Ge", "codopant": "Ti", "share": 25}, "added_cations_1e14_per_cm2": {"Ge": 5.44, "Ti": 1.81}, "method": "Learned potentials made this structure. NEP89 quenched the two films, and PET-MAD relaxed them, and then, with every mass set to 25 u, melted the middle of the stack at 5000 K, held it at 3200 K for 4.5 ps, cooled it to 1400 K in 9 ps and then to 100 K, and relaxed it. r²SCAN at 500 eV (PAW, Γ point, dipole correction) then relaxed it for up to 12 steps, towards 0.12 eV/Å. Atoms tagged 0 stayed where the potentials put them, and those tagged 2 moved as one body. The undoped stacks' and crystalline oxides' values were calculated beforehand in the DFT code, with the same PAW files. A threshold shift is the vacuum step of a blank, which is the same stack with a layer of HfO₂, less this stack's.", "check_against_measurements": "This method missed its check: for six elements, differences between mean shifts were 0.32 V off, where 0.25 was allowed and predicting no change gives 0.44. That supports a large change's direction, and not its size. The other quantities are unchecked. No measured shift was compared for Ge. Measured with Ti alone, in other stacks: about +0.25 V for 1 nm of its oxide (Maeng et al., Applied Physics Letters 96, 082905, 2010).", "limits": "There is no silicon channel, gate metal or fixed charge, and the layer was put at the interface by hand. The potentials have no explicit long-range electrostatics. PET-MAD's energies favour large dipoles more than r²SCAN's do, so it probably exaggerates differences between layers. The slab's free faces can set its gap. The melt's height is fixed by an assumed volume for each oxide, which the added thickness mostly repeats.", "note": "This is one small glass. Its step scatters from glass to glass by 0.6 to 1.2 V, depending on the layer, so only the mean of many is a prediction. A state's shares are as the DFT code divides it among the atoms, and another division would give other shares.", "zero_of_the_shifts": "The blank only adds HfO₂ to HfO₂, which should shift nothing, yet its vacuum step lies 0.26 ± 0.05 V from that of the stack with no layer, for an unknown cause. So the zero of these shifts is unsure by about that much, and those from the blank were mostly more negative than the measured ones. This layer's mean shift is negative from the blank and positive from the stack with no layer, so the calculation doesn't show which way it moves a threshold.", "threshold_shift_of_all_cells_V": {"mean": -0.03, "standard_error": 0.064, "cells": 124, "mean_from_the_stack_with_no_layer": 0.237}, "r2SCAN": {"vacuum_step_hafnia_less_silica_eV": -1.896, "slab_gap_eV": 3.376, "highest_filled_state_shares": {"Si": 0.0, "O": 0.95, "Hf": 0.04, "Ti": 0.0, "Ge": 0.0}, "lowest_empty_state_shares": {"Si": 0.0, "O": 0.23, "Hf": 0.06, "Ti": 0.71, "Ge": 0.01}, "threshold_shift_V": 0.523, "largest_force_left_eV_per_angstrom": 0.096, "dopants": {"Ge": {"effective_coordination_number": 3.97, "oxygen_bond_angstrom": 1.755, "share_of_its_oxygens_on_Si": 0.3, "share_of_its_oxygens_on_Hf": 0.4}, "Ti": {"effective_coordination_number": 4.78, "oxygen_bond_angstrom": 1.881, "share_of_its_oxygens_on_Si": 0.1, "share_of_its_oxygens_on_Hf": 0.6}}, "Si_O_Si_bridges": 42, "oxygens_on_one_Si": 13, "O_O_bonds": 0}, "structure_from_the_learned_potentials": {"cell_angstrom": [10.5, 10.5, 29.0], "elements": "Si Si Si O Si O Si O O O O Si Si Si Si O O Si O Si Si O O Si O Si O O Si O O Si O Si O Si Si O Si Si Si O O O O O O O O Si O O O O Si O O O O O O O O O O O O O O O O O O Hf Hf O O O O O O O O O Hf O O O O O O O O Hf O O O Hf O Hf O O Hf O Hf Hf Hf O O O Hf O O Hf Hf O O Hf O O Hf Hf O O O Hf Hf O O Hf Hf O Hf O O O O Hf Hf O O Hf O O O Ti O O O O O O Ge O Ge O O O O Ge O O O Ge Ti Ge Ge O", "tags": "101111000111011101011101101001101000010001110000010101001001000001010111211112112111222122212111221211221122222222112222112121111211212112121221111111111111111111111111", "positions_angstrom": [[3.017, 5.753, 11.343], [4.583, 10.281, 6.189], [3.36, 8.386, 12.848], [9.765, 5.054, 13.611], [8.392, 4.356, 14.157], [8.214, 3.88, 10.181], [7.96, 3.932, 8.575], [3.571, 0.845, 5.431], [2.392, 4.998, 7.693], [1.962, 0.626, 14.686], [6.106, 6.959, 9.758], [7.226, 6.908, 10.96], [2.43, 1.911, 5.948], [6.11, 1.634, 18.189], [4.491, 2.934, 10.67], [2.856, 0.4, 9.606], [4.439, 0.126, 7.792], [0.886, 4.866, 13.54], [9.932, 1.533, 7.447], [7.253, 3.95, 11.495], [10.083, 10.361, 10.815], [3.745, 6.958, 12.156], [4.771, 2.489, 8.97], [2.565, 0.512, 11.167], [3.832, 4.363, 11.062], [3.667, 1.329, 8.594], [3.016, 6.381, 9.85], [2.744, 3.464, 5.52], [8.448, 7.494, 6.746], [6.946, 10.396, 13.757], [3.531, 1.836, 11.473], [3.612, 7.319, 6.476], [1.623, 5.419, 12.164], [7.721, 10.218, 6.008], [0.664, 5.128, 5.827], [2.115, 6.365, 8.525], [6.062, 6.389, 8.215], [1.438, 5.538, 14.903], [2.249, 4.91, 6.068], [8.604, 1.15, 8.301], [9.87, 1.815, 5.844], [1.145, 3.233, 13.518], [10.46, 8.915, 10.15], [9.257, 10.089, 12.178], [9.361, 3.34, 5.506], [0.924, 1.578, 5.379], [7.606, 2.42, 8.116], [9.434, 7.773, 8.024], [8.337, 8.736, 5.705], [9.959, 7.509, 9.495], [4.711, 6.505, 7.354], [5.988, 2.974, 11.241], [7.852, 10.403, 7.62], [7.884, 3.461, 12.892], [9.651, 4.77, 6.25], [9.295, 4.494, 7.822], [0.648, 6.455, 9.234], [6.132, 10.405, 5.662], [3.072, 6.178, 5.42], [8.748, 6.875, 10.372], [4.128, 8.732, 5.89], [7.008, 7.414, 7.44], [8.808, 6.131, 5.915], [6.715, 4.896, 8.204], [2.352, 7.602, 7.486], [0.941, 0.655, 11.278], [8.712, 0.802, 5.264], [3.039, 9.648, 11.878], [2.51, 1.845, 7.575], [9.143, 0.738, 9.789], [7.178, 8.118, 12.047], [6.884, 5.514, 11.71], [8.754, 1.685, 23.662], [6.071, 5.129, 18.584], [8.742, 10.373, 19.422], [4.572, 1.715, 20.149], [0.08, 10.27, 18.355], [8.724, 3.436, 21.708], [8.217, 9.365, 17.484], [6.893, 3.231, 18.512], [1.07, 8.671, 23.736], [9.938, 8.569, 19.999], [4.14, 6.476, 15.237], [3.202, 8.876, 16.408], [4.879, 5.173, 22.192], [8.758, 8.678, 23.672], [8.721, 10.425, 21.716], [1.99, 6.912, 17.798], [5.998, 3.427, 21.896], [3.508, 1.678, 23.674], [8.727, 6.936, 21.707], [4.607, 2.578, 17.944], [0.754, 6.93, 21.907], [3.346, 3.348, 19.666], [4.68, 5.048, 20.007], [9.948, 5.227, 20.107], [3.51, 8.669, 23.662], [7.468, 6.927, 23.289], [9.798, 1.641, 20.11], [10.134, 5.182, 22.194], [2.664, 4.133, 17.764], [4.814, 6.964, 18.193], [7.463, 3.431, 23.288], [3.475, 6.907, 21.714], [8.582, 6.924, 19.587], [3.491, 0.069, 19.482], [10.134, 8.676, 22.205], [3.469, 10.43, 21.718], [3.47, 3.418, 21.709], [3.508, 5.164, 23.668], [10.135, 1.679, 22.201], [1.068, 1.68, 23.731], [1.065, 5.179, 23.726], [7.466, 10.429, 23.296], [6.056, 8.664, 18.22], [7.541, 5.192, 19.887], [0.746, 3.429, 21.91], [2.219, 10.425, 23.306], [6.319, 8.674, 23.72], [0.748, 10.426, 21.922], [8.709, 3.339, 19.558], [6.014, 6.458, 15.748], [6.313, 5.178, 23.718], [2.158, 8.826, 19.425], [8.755, 5.186, 23.659], [3.307, 7.075, 19.53], [2.349, 7.209, 15.582], [5.174, 0.071, 18.2], [7.109, 1.014, 19.381], [2.218, 6.921, 23.299], [0.834, 5.301, 18.533], [9.032, 1.698, 17.846], [4.878, 1.678, 22.198], [7.375, 8.603, 19.709], [6.316, 1.684, 23.721], [6.7, 1.431, 16.627], [4.613, 8.761, 19.974], [4.886, 8.673, 22.196], [0.673, 1.692, 18.127], [5.994, 10.428, 21.912], [7.173, 6.63, 17.696], [2.218, 3.425, 23.297], [6.0, 6.923, 21.898], [0.819, 2.456, 16.302], [8.702, 8.418, 14.546], [0.623, 8.48, 18.345], [2.18, 5.295, 19.952], [4.516, 0.596, 15.422], [2.512, 0.654, 17.599], [10.034, 6.856, 18.177], [6.084, 8.512, 16.081], [10.356, 3.603, 18.365], [1.754, 2.365, 14.872], [7.321, 5.497, 14.634], [8.073, 9.23, 13.089], [2.139, 8.161, 13.867], [4.705, 8.818, 13.656], [9.228, 0.49, 15.387], [5.382, 4.677, 16.644], [8.38, 1.784, 16.219], [3.383, 3.101, 15.128], [8.593, 3.312, 15.408], [0.321, 8.624, 16.398], [2.963, 0.017, 16.015], [5.596, 9.82, 14.81], [3.95, 3.636, 16.645], [9.233, 9.319, 15.991], [2.042, 1.834, 19.671]]}, "structure_after_r2SCAN": {"cell_angstrom": [10.5, 10.5, 29.0], "elements": "Si Si Si O Si O Si O O O O Si Si Si Si O O Si O Si Si O O Si O Si O O Si O O Si O Si O Si Si O Si Si Si O O O O O O O O Si O O O O Si O O O O O O O O O O O O O O O O O O Hf Hf O O O O O O O O O Hf O O O O O O O O Hf O O O Hf O Hf O O Hf O Hf Hf Hf O O O Hf O O Hf Hf O O Hf O O Hf Hf O O O Hf Hf O O Hf Hf O Hf O O O O Hf Hf O O Hf O O O Ti O O O O O O Ge O Ge O O O O Ge O O O Ge Ti Ge Ge O", "tags": "101111000111011101011101101001101000010001110000010101001001000001010111211112112111222122212111221211221122222222112222112121111211212112121221111111111111111111111111", "positions_angstrom": [[3.209, 5.788, 11.275], [4.583, 10.281, 6.189], [3.586, 8.396, 12.714], [10.013, 4.987, 13.478], [8.661, 4.296, 14.062], [8.266, 3.871, 10.165], [7.96, 3.932, 8.575], [3.571, 0.845, 5.431], [2.392, 4.998, 7.693], [2.347, 0.593, 14.411], [6.144, 6.946, 9.766], [7.273, 6.867, 10.956], [2.43, 1.911, 5.948], [6.51, 1.508, 18.041], [4.57, 2.919, 10.65], [2.847, 0.405, 9.585], [4.439, 0.126, 7.792], [1.131, 4.842, 13.462], [9.932, 1.533, 7.447], [7.324, 3.91, 11.485], [10.17, 10.362, 10.754], [4.02, 6.988, 12.017], [4.771, 2.489, 8.97], [2.632, 0.517, 11.151], [3.98, 4.383, 10.992], [3.667, 1.329, 8.594], [3.078, 6.41, 9.798], [2.744, 3.464, 5.52], [8.448, 7.494, 6.746], [7.232, 10.331, 13.761], [3.596, 1.84, 11.457], [3.612, 7.319, 6.476], [1.848, 5.49, 12.138], [7.721, 10.218, 6.008], [0.664, 5.128, 5.827], [2.115, 6.365, 8.525], [6.062, 6.389, 8.215], [1.662, 5.464, 14.864], [2.249, 4.91, 6.068], [8.604, 1.15, 8.301], [9.87, 1.815, 5.844], [1.442, 3.225, 13.359], [10.537, 8.92, 10.085], [9.37, 10.058, 12.114], [9.361, 3.34, 5.506], [0.924, 1.578, 5.379], [7.606, 2.42, 8.116], [9.434, 7.773, 8.024], [8.337, 8.736, 5.705], [9.99, 7.511, 9.481], [4.711, 6.505, 7.354], [6.064, 2.922, 11.244], [7.852, 10.403, 7.62], [8.038, 3.422, 12.841], [9.651, 4.77, 6.25], [9.295, 4.494, 7.822], [0.665, 6.439, 9.248], [6.132, 10.405, 5.662], [3.072, 6.178, 5.42], [8.794, 6.875, 10.375], [4.128, 8.732, 5.89], [7.008, 7.414, 7.44], [8.808, 6.131, 5.915], [6.715, 4.896, 8.204], [2.352, 7.602, 7.486], [1.011, 0.643, 11.28], [8.712, 0.802, 5.264], [3.18, 9.645, 11.777], [2.51, 1.845, 7.575], [9.188, 0.74, 9.775], [7.256, 8.053, 12.079], [6.937, 5.469, 11.705], [9.299, 1.593, 23.419], [6.589, 5.018, 18.369], [9.216, 10.277, 19.223], [5.132, 1.632, 19.877], [0.54, 10.188, 18.149], [9.268, 3.344, 21.465], [8.673, 9.251, 17.305], [7.321, 3.088, 18.38], [1.614, 8.579, 23.492], [10.466, 8.458, 19.765], [4.449, 6.371, 15.026], [3.614, 8.828, 16.108], [5.423, 5.081, 21.949], [9.302, 8.585, 23.428], [9.266, 10.332, 21.473], [2.485, 6.847, 17.59], [6.543, 3.334, 21.652], [4.053, 1.585, 23.431], [9.272, 6.843, 21.463], [5.02, 2.465, 17.706], [1.298, 6.837, 21.663], [3.841, 3.256, 19.422], [5.184, 4.985, 19.76], [10.476, 5.148, 19.867], [4.054, 8.576, 23.419], [8.012, 6.834, 23.045], [10.312, 1.566, 19.879], [10.679, 5.089, 21.95], [3.108, 4.025, 17.541], [5.301, 6.866, 17.892], [8.007, 3.339, 23.045], [4.02, 6.814, 21.471], [9.083, 6.822, 19.34], [3.955, -0.029, 19.252], [10.679, 8.584, 21.962], [4.013, 10.338, 21.474], [4.014, 3.325, 21.465], [4.052, 5.072, 23.425], [10.679, 1.586, 21.957], [1.612, 1.587, 23.487], [1.609, 5.087, 23.483], [8.01, 10.336, 23.053], [6.572, 8.576, 18.052], [8.062, 5.074, 19.674], [1.291, 3.336, 21.666], [2.764, 10.332, 23.062], [6.863, 8.582, 23.477], [1.292, 10.334, 21.679], [9.206, 3.252, 19.328], [6.288, 6.421, 15.61], [6.858, 5.085, 23.474], [2.676, 8.738, 19.196], [9.299, 5.093, 23.416], [3.826, 6.963, 19.282], [2.674, 7.142, 15.398], [5.589, -0.05, 17.981], [7.552, 0.807, 19.154], [2.762, 6.828, 23.056], [1.332, 5.21, 18.28], [9.479, 1.614, 17.66], [5.422, 1.586, 21.955], [7.894, 8.493, 19.551], [6.86, 1.592, 23.478], [7.115, 1.322, 16.474], [5.131, 8.634, 19.744], [5.43, 8.58, 21.952], [1.13, 1.609, 17.935], [6.538, 10.335, 21.668], [7.67, 6.566, 17.571], [2.763, 3.332, 23.054], [6.544, 6.831, 21.654], [1.261, 2.338, 16.103], [9.049, 8.314, 14.401], [1.107, 8.407, 18.132], [2.684, 5.212, 19.709], [4.845, 0.654, 15.32], [2.912, 0.545, 17.402], [10.532, 6.77, 17.926], [6.46, 8.443, 15.93], [10.823, 3.529, 18.12], [2.147, 2.333, 14.641], [7.643, 5.462, 14.564], [8.269, 9.131, 13.027], [2.367, 8.079, 13.709], [4.903, 8.887, 13.532], [9.647, 0.403, 15.214], [5.804, 4.572, 16.464], [8.777, 1.683, 16.046], [3.757, 3.118, 14.871], [8.949, 3.247, 15.291], [0.759, 8.56, 16.192], [3.29, -0.027, 15.779], [5.841, 9.787, 14.744], [4.384, 3.524, 16.405], [9.649, 9.228, 15.795], [2.554, 1.744, 19.473]]}, "run_times": ["melt and quench of 2 cells with the learned potential PET-MAD, 64 runs (168 atoms): 2,478 to 6,967 s each on 4 vCPUs (AMD EPYC, Intel Xeon).", "r²SCAN relaxation, 127 runs (168 atoms): 91 to 1,007 s each on 16 vCPUs (AMD EPYC, Intel Xeon).", "HSE06 single point, 4 runs (168 atoms): 656 to 1,028 s each on 16 vCPUs (AMD EPYC, Intel Xeon)."]}